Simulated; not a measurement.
{"material": "CaCuP", "space_group": "P6_3/mmc (194)", "method": "Plane-wave PAW DFT in our DFT code, on a perfect, fully ordered crystal, which may really be disordered, or stable only at another pressure or temperature. The main method, r²SCAN, relaxed it at 0 K within its space group, and searched its primitive cell for a lower electronic or magnetic state. Its Fermi surface is in r²SCAN, PBEsol, LAK (the meta-GGA of Lebeda, Aschebrock and Kümmel) and HSE06, all from that structure and any moments, with no further search. Spin–orbit coupling is left out unless it's named. The interpolated bands were cut into sheets at a row of energies, for a thermal mean at 295 K, and Chambers's formula was summed over the electrons' semiclassical orbits on them, without magnetic breakdown. Except in any section on phonons, the scattering isn't calculated. Every state is assumed to have either the same mean free path λ or the same relaxation time, whose size then cancels from the weak-field Hall coefficient. The Hall tensors for assumed scattering in r²SCAN and PBEsol, at 295 K, and any bands' parts of them, come instead from further runs, in which our own code summed the weak-field limit of Chambers's formula over the sheets' triangles, with no orbits. Those sheets were cut at the usual accuracy.", "definitions": "The Hall tensor R is that of E = (R B) × J, and is negative for electrons. Its mean is a third of its trace. The Hall density is 1/|eR|, from that mean, and counts the carriers only for a single round pocket. ρλ is the resistivity times an equal path, and its mean is that of the mean conductivity. The Hall mobility is the size of the mean R over the mean resistivity, so in an anisotropic metal it mixes directions. It's left out where the anisotropy is extreme, or puts it above the mobility for every choice of axes. The ballistic conductance is per area of the named plane. x lies along a, y in the plane of a and b, and z at right angles to both.", "tests": "Our tests, as shares of a Hall tensor's largest component (or of 0.5e-10 m³/C, if that is more), for assumed scattering: in the main method, finer meshes and sheets moved about 4,000 metals' tensors at 0 K by a median 0.3%, about one in 100 by over 10%, and the worst by 56%. Our own sum over the triangles stands in for the orbits where the usual sheets failed, where ρλ differs over tenfold between directions, or where the tensors at 0 and 295 K lie very far apart. In PBEsol, VASP with BoltzTraP2 repeated 131 cells of up to 8 atoms within a median 2.5% for equal paths and 5% for equal times, though a tenth were over about 20% off, and the worst 73%. The finer settings moved the mean transverse magnetoresistance at 100 T nm by a median 0.3% of itself and up to 20%, where it's over 0.001%. HSE06's k-mesh is twice as coarse as the others', and neither it nor the phonons' meshes were tested.", "lab_check": "Our Hall coefficients missed their lab check, which was fixed beforehand for equal paths. In 15 nonmagnetic compounds at room temperature, two of them silicides and none an aluminide, the main method's differed from the measured ones by a median 59%, with one sign wrong, and 5 of 14 elements' signs were wrong too. For equal times the compounds' differed by 57%, with no sign wrong. With the phonons' own scattering they differed by 39%, with no sign wrong, in the 14 that gave a value. Most of the measurements are of films or were read off figures, and three doubtful ones were left out. Other studies of three of our worst misses, which we looked for only afterwards, differ from those used by up to tenfold and lie nearer to ours, so these figures may overstate our errors up to twofold.", "series": ["Crystals in P6_3/mmc with 2 Cu, 2 P and 2 X in the primitive cell: Hall coefficients", "Crystals in P6_3/mmc with 2 Ca, 2 Cu and 2 X in the primitive cell: Hall coefficients"], "doubts": ["Some of these results are doubtful; see the notes after them."], "with_the_phonons'_scattering": "Its phonons weren't calculated, so its stability is unchecked too.", "Hall_coefficient_at_295_K_for_assumed_scattering_1e-10_m3_C": {"r²SCAN": {"equal_mean_free_paths": {"field along a": -105.0, "field along c": 560.0, "mean": 116.0}, "equal_relaxation_times": {"field along a": 647.0, "field along c": 1490.0, "mean": 929.0}}, "PBEsol": {"equal_mean_free_paths": {"field along a": -80.6, "field along c": 33.8, "mean": -42.5}, "equal_relaxation_times": {"field along a": 82.4, "field along c": 256.0, "mean": 140.0}}}, "no_result": {"LAK": "It has a gap, or at least no Fermi surface that could be resolved at 0 K.", "HSE06": "It has a gap, or at least no Fermi surface that could be resolved at 0 K."}, "its_mean_for_equal_paths": {"sign": "The methods disagree on its sign.", "range_across_methods_1e-10_m3_C": 158.0, "as_percent_of_their_mean_size": 200.0, "equal_times_give_the_opposite_sign_in": ["PBEsol"]}, "from_that_mean": {"r²SCAN": {"sign": "as of holes", "Hall_density_1e22_per_cm3": 0.0536, "Hall_density_per_atom": 0.00982, "Hall_mobility_for_each_nm_of_path_cm2_V_s": 2.08}}, "by_band_in_r²SCAN_for_equal_paths": {"about": "The bands near the Fermi level, upwards in energy, but for those with next to no part. Two that a screw axis sticks together on a face of the zone count as one.", "bands": [{"percent_of_the_conductivity": 56.8, "part_of_the_mean_Hall_coefficient_1e-10_m3_C": 591.0}, {"percent_of_the_conductivity": 43.2, "part_of_the_mean_Hall_coefficient_1e-10_m3_C": -475.0}]}, "magnetoresistance": {"about": "The rise of the resistivity in a field, in % and to no finer than 0.001, for equal paths. It depends only on the field times the path. A mean is over fields and currents along x, y and z. These values have no lab check.", "transverse_mean": {"r²SCAN": {"100 T nm": 4.2, "1000 T nm": 250.0}, "PBEsol": {"100 T nm": 2.1, "1000 T nm": 140.0}}, "longitudinal_mean": {"r²SCAN": {"100 T nm": 0.15, "1000 T nm": 2.2}, "PBEsol": {"100 T nm": 0.11, "1000 T nm": 2.4}}, "in_r²SCAN_at_100_T_nm": {"field along x": {"current along x": 0.19, "current along y": 3.0, "current along z": 3.6}, "field along y": {"current along x": 3.0, "current along y": 0.18, "current along z": 3.6}, "field along z": {"current along x": 6.1, "current along y": 6.1, "current along z": 0.077}}}, "Fermi_surface": {"r²SCAN": {"rho_lambda_1e-16_ohm_m2": {"along a": 459.0, "along c": 991.0, "mean": 559.0}, "mean_speed_1e5_m_s": 2.86, "ballistic_conductance_1e15_S_m2": {"(0001)": 0.00926, "(10-10)": 0.0151, "(11-20)": 0.0151, "(10-11)": 0.0144}}, "PBEsol": {"rho_lambda_1e-16_ohm_m2": {"along a": 115.0, "along c": 215.0, "mean": 136.0}, "mean_speed_1e5_m_s": 3.55, "ballistic_conductance_1e15_S_m2": {"(0001)": 0.0409, "(10-10)": 0.0608, "(11-20)": 0.0608, "(10-11)": 0.0583}}}, "at_0_K": {"Hall_coefficient_1e-10_m3_C": {"r²SCAN": {"equal_mean_free_paths": {"field along a": -1850.0, "field along c": 130.0, "mean": -1190.0}, "equal_relaxation_times": {"field along a": 1940.0, "field along c": 4800.0, "mean": 2890.0}}, "PBEsol": {"equal_mean_free_paths": {"field along a": -117.0, "field along c": 12.7, "mean": -74.0}, "equal_relaxation_times": {"field along a": 82.7, "field along c": 290.0, "mean": 152.0}}, "LAK": "It has a gap, or at least no Fermi surface that could be resolved at 0 K.", "HSE06": "It has a gap, or at least no Fermi surface that could be resolved at 0 K."}, "largest_change_of_a_component_with_finer_meshes_and_sheets_in_r²SCAN": {"equal_mean_free_paths": {"1e-10_m3_C": 3.7, "percent_of_the_largest_component": 0.2}, "equal_relaxation_times": {"1e-10_m3_C": 11.0, "percent_of_the_largest_component": 0.2}}}, "copper_calculated_likewise": {"Hall_coefficient_at_295_K_1e-10_m3_C": {"with_the_phonons'_scattering": {"r²SCAN": -0.399, "PBEsol": -0.389, "RPBE": -0.477}, "equal_mean_free_paths": {"r²SCAN": -0.357, "PBEsol": -0.358, "LAK": -0.35, "HSE06": -0.375}, "equal_relaxation_times": {"r²SCAN": -0.452, "PBEsol": -0.453, "LAK": -0.444, "HSE06": -0.472}}, "transverse_magnetoresistance_at_100_T_nm_percent": {"r²SCAN": 0.027, "PBEsol": 0.027, "LAK": 0.027, "HSE06": 0.028}}, "structure_in_r²SCAN": {"conventional_cell": {"lengths_A": [4.01, 4.01, 7.894], "angles_deg": [90.0, 90.0, 120.0]}, "primitive_vectors_A": [[4.01, 0.0, 0.0], [-2.005, 3.4728, 0.0], [0.0, 0.0, 7.894]], "fractional_sites": [["Ca", 0.0, 0.0, 0.0], ["Ca", 0.0, 0.0, 0.5], ["Cu", 0.3333, 0.6667, 0.25], ["Cu", 0.6667, 0.3333, 0.75], ["P", 0.3333, 0.6667, 0.75], ["P", 0.6667, 0.3333, 0.25]]}, "notes_on_the_results": {"doubts": ["In r²SCAN its Fermi surface is small, so a slight shift of its bands or slight doping could change these values greatly.", "It has a gap, or nearly one, in LAK and HSE06, so it may be no metal. A hybrid's coarse mesh can open a false gap.", "For a field along at least one axis, the Hall coefficient's sign depends on the scattering.", "In r²SCAN its bands' parts of the mean Hall coefficient for equal paths nearly cancel, so unequal scattering could change even its sign.", "In r²SCAN its ρλ differs 2.2-fold between directions, so a polycrystal's Hall coefficient can lie far from this mean."]}, "run_times": ["r²SCAN relaxation of the crystal, with a search for lower electronic states, in our DFT code (6 atoms): 104 s on 32 vCPUs (Intel Xeon).", "r²SCAN Fermi sheets at 295 K, with their orbits in a magnetic field, in our DFT code (6 atoms): 50 s on 16 vCPUs (Intel Xeon).", "r²SCAN Fermi sheets at 0 K, with their orbits in a magnetic field, in our DFT code, 2 runs (6 atoms): 17 to 31 s each on 16 vCPUs (Intel Xeon).", "PBEsol Fermi sheets at 295 K, with their orbits in a magnetic field, in our DFT code (6 atoms): 24 s on 16 vCPUs (Intel Xeon).", "PBEsol Fermi sheets at 0 K, with their orbits in a magnetic field, in our DFT code (6 atoms): 12 s on 16 vCPUs (Intel Xeon).", "LAK Fermi sheets at 295 K, with their orbits in a magnetic field, in our DFT code (6 atoms): 32 s on 16 vCPUs (Intel Xeon).", "LAK Fermi sheets at 0 K, with their orbits in a magnetic field, in our DFT code (6 atoms): 32 s on 16 vCPUs (Intel Xeon).", "HSE06 Fermi sheets at 295 K, with their orbits in a magnetic field, in our DFT code (6 atoms): 32 s on 16 vCPUs (AMD EPYC).", "HSE06 Fermi sheets at 0 K, with their orbits in a magnetic field, in our DFT code (6 atoms): 41 s on 16 vCPUs (Intel Xeon).", "r²SCAN Fermi sheets at 295 K, for the sum over their triangles, in our DFT code (6 atoms): 67 s on 16 vCPUs (Intel Xeon).", "PBEsol Fermi sheets at 295 K, for the sum over their triangles, in our DFT code (6 atoms): 95 s on 16 vCPUs (Intel Xeon)."]}